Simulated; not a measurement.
{"formula": "Li3PuTi2Se6", "space_group": "C2/m", "property": "Bader charges", "method": {"name": "r²SCAN, with Bader's analysis of the density", "program": "our DFT code", "known_error": "In our tests on over 100 crystals, our DFT code's and VASP's mean charges of an element differed by 0.01 e in the median, and by about 0.3 e at most, in perchlorates, where our DFT code's match a calculation with all the electrons."}, "notes": ["A Bader charge is not an oxidation state: in a salt it's usually smaller, and in an alloy it also counts how the atoms share the space.", "Our own script averages the atoms' charges, and gives any maximum of the density on a bond between two like atoms of a non-metal or metalloid to those atoms.", "Electrons between the atoms, as in an electride, count as an atom's unless the density has a maximum there.", "The values leave out spin–orbit coupling.", "The remaining notes are on the crystal's structure and ground state.", "A partly filled 5f shell has several states in r²SCAN, and a calculation can end in one that is up to 0.1 eV per atom above the lowest, with another gap and another ranking of the magnetic orders.", "r²SCAN puts the filled 5f levels of plutonium too high and the empty ones too low, which can close a gap, and then makes its magnetic order unreliable.", "Without a U, r²SCAN can turn an insulating sulfide or selenide with moments into a metal, as r²SCAN did GaV₄S₈ in our tests, though most such metals had no gap in HSE06 either.", "r²SCAN can give a metal moments that are too large, or that the real one lacks, and can choose the wrong order."], "caution": "The crystal's structure or ground state is in some doubt; see the notes after the results.", "values": {"mean_charges_e": {"Li": 0.9, "Pu": 1.67, "Ti": 1.62, "Se": -1.27}, "mean_basin_volumes_Å3": {"Li": 3.9, "Pu": 20.5, "Ti": 10.9, "Se": 32.6}}, "structure": {"cell": {"a": 6.672, "b": 11.669, "c": 6.804, "beta": 109.35}, "sites": [["Li", "2a", 0, 0, 0], ["Li", "4g", 0, 0.336, 0], ["Pu", "2d", 0, 0.5, 0.5], ["Ti", "4h", 0, 0.1647, 0.5], ["Se", "4i", 0.2243, 0, 0.7457], ["Se", "8j", 0.2436, 0.1807, 0.2607]], "relaxed_in": "r²SCAN", "starting_structure": "a calculated one from the Alexandria database"}, "ground_state": {"method": "r²SCAN", "program": "our DFT code", "energy_above_hull_meV_per_atom": 33, "magnetic_order": "ferromagnetic", "kind_of_order_is_decided_in_this_method": false}, "notes_on_the_results": {"notes": ["The remaining notes are on the crystal's structure and ground state.", "The ground state's moments on plutonium are the spins alone, without the orbital moments that spin–orbit coupling brings. The real moments on plutonium, and their order, may be quite different, or they may vanish.", "The magnetic order is undecided, since the lowest states are too close to rank with confidence.", "Spin–orbit coupling takes the ground state's density of states at the Fermi level from 0.17 to 0.12 per eV per atom."]}, "run_times": {"this_property": ["Our DFT code, r²SCAN single point with Bader charges (12 atoms, 8×8×8 k-mesh, spin-polarised): 4.9 min on 16 vCPUs (Intel Xeon)."]}}